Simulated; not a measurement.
{"formula": "In4As3Se", "space_group": "I-42m", "property": "relaxed structure and formation energy", "method": {"name": "r²SCAN+rVV10", "program": "dft", "known_error": "On compounds with a large volume per atom in our tests, it missed measured formation enthalpies by 0.06 eV per atom and volumes by 1.7% on average. Its competing phases and elements may have used any of our builds. Put on one zero, their energies agreed within 0.13 meV per atom in nine of ten, but about one magnetic run in fifty ended in another state."}, "notes": ["A learned potential took the relaxation's first steps, and DFT finished it. No distortion of lower symmetry was looked for, except any that an order of spins or orbitals brings, so the crystal may be unstable against one.", "The hull is built from a list of measured and predicted phases of these elements, in the same method. Most of those were relaxed by a learned potential and then loosely by DFT, which in a few left the potential's cell as it was.", "The states at the Fermi level are averaged over about 0.1 eV.", "A label such as As1 counts that element's sites, in the structure's order.", "The formation energy is relative to fcc In, grey As and trigonal Se.", "Our list of phases has no other structure of this formula, so none was compared.", "The relaxed crystal is itself among the listed phases, one from the Materials Project."], "values": {"formation_energy_eV_per_atom": -0.33, "energy_above_hull_meV_per_atom": 104, "cohesive_energy_eV_per_atom": 3.14, "band_gap_eV": 0.0, "states_at_fermi_level_per_eV_per_atom": 0.27, "unenhanced_sommerfeld_coefficient_mJ_per_K2_per_mol_of_atoms": 0.63, "density_g_per_cm3": 5.37, "volume_Å3_per_atom": 29.51, "magnetic_order": "none", "dimensions_of_bonding": 3, "is_polar": false, "nearest_neighbours_Å": {"In–As": 2.65, "In–Se": 2.75}, "neighbours": {"In": "3 As at 2.65 Å and 1 Se at 2.75 Å [InAs₃Se tetrahedron]", "As1": "4 In at 2.65 Å", "As2": "4 In at 2.65 Å", "Se": "4 In at 2.75 Å"}, "lowest_mixture_of_other_formulas": [{"formula": "InAs", "space_group": "F-43m", "share_of_atoms": 0.75, "formation_energy_eV_per_atom": -0.36, "structure_is_from": "the Materials Project"}, {"formula": "InSe", "space_group": "R3m", "share_of_atoms": 0.25, "formation_energy_eV_per_atom": -0.654, "structure_is_from": "the Materials Project"}], "energy_above_that_mixture_meV_per_atom": 104}, "structure": {"cell": {"a": 6.181, "c": 12.36}, "sites": [["In", "8i", 0.2431, 0.2431, 0.1281], ["As", "2a", 0, 0, 0], ["As", "4d", 0, 0.5, 0.25], ["Se", "2b", 0, 0, 0.5]], "relaxed_in": "r²SCAN+rVV10", "before_relaxation": {"source": "a calculated one from the Materials Project", "space_group": "I-42m", "cell": {"a": 6.306, "c": 12.608}, "sites": [["In", "8i", 0.2442, 0.2442, 0.128], ["As", "2a", 0, 0, 0], ["As", "4d", 0, 0.5, 0.25], ["Se", "2b", 0, 0, 0.5]]}}, "notes_on_the_results": {"notes": ["Through its 3 As and 1 Se, In shares corners with 12 In (In–As/Se–In 107 to 111°).", "No moments survive from a start with parallel spins."]}, "run_times": {"relaxation_and_ground_state": ["The learned potential PET-MAD, first guess at the structure, which DFT may not use (8 atoms): 11 s on 4 vCPUs (AMD EPYC).", "r²SCAN+rVV10 single point, 4 runs (8 atoms): from 10 s (147 k-points, light settings) to 18 s (392 k-points) on 4 vCPUs (AMD EPYC), summing to 53 s.", "r²SCAN+rVV10 relaxation (8 atoms, 144 k-points, 4 steps): 9 s on 16 vCPUs (AMD EPYC).", "r²SCAN+rVV10 single point with band energies (8 atoms, 200 k-points, bands at 102 k-points): 8 s on 16 vCPUs (AMD EPYC).", "Together these used 8.8 vCPU-minutes."]}}